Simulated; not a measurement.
{"formula": "RbCu2AuS2", "space_group": "C2/m", "property": "Mössbauer parameters", "of": {"nucleus": "197Au"}, "method": {"name": "r²SCAN+rVV10", "program": "dft", "known_error": "Those of linear gold(I) were 11 to 38% too small, and those of square-planar gold(III) up to 1.9 mm/s off, most of all where the measured one is near zero."}, "notes": ["Spin–orbit coupling is left out, which can move the gradients at and beside Au. In our tests it moved some heavy elements' by next to nothing, and Bi's in Bi₂Se₃ by over half.", "The remaining notes are on the crystal's structure and ground state.", "r²SCAN+rVV10 puts Cu's and Ag's filled d levels too high, so such a compound's gap is typically 0.6 to 1.1 eV too narrow, and can close."], "values": {"sites": {"Au": {"isomer_shift_mm_per_s": null, "quadrupole_splitting_mm_per_s": -4.7, "Vzz_1e21_V_per_m2": -44.2, "asymmetry": 0.07, "Vzz_axis": "towards a neighbouring S"}}}, "structure": {"cell": {"a": 9.725, "b": 5.238, "c": 5.763, "beta": 90.92}, "sites": [["Rb", "2a", 0, 0, 0], ["Cu", "4f", 0.25, 0.25, 0.5], ["Au", "2d", 0, 0.5, 0.5], ["S", "4i", 0.3228, 0, 0.7738]], "relaxed_in": "r²SCAN+rVV10", "starting_structure": "a guess, made by putting other elements into another crystal's structure, and relaxing or resizing it with learned potentials"}, "ground_state": {"method": "r²SCAN+rVV10", "program": "dft", "energy_above_hull_meV_per_atom": 39, "magnetic_order": "none"}, "notes_on_the_results": {"notes": ["The parameters are for atoms at rest. Velocities are for the γ ray of 77.3 keV. The splitting has the sign of eQVzz, for the ground level's tabulated quadrupole moment Q of +547 mb (Stone, IAEA, INDC(NDS)-0833, 2021).", "At Au the isomer shift comes out as +2.04 mm/s.", "By Löwdin's projections in the DFT code, Au's d orbitals hold 9.71 electrons, and dxy + dx²−y² − (dxz + dyz)/2 − dz² is +0.22, with z along the axis of Vzz. These counts move charge from anions to cations, so they compare only between sites with like neighbours, and to about 0.03 electron. A positive imbalance makes Vzz more positive, but uneven p orbitals, which aren't counted, often outweigh it.", "The isomer shift is against a source in Pt, from the density at the nucleus by a straight line that is fitted to the measured shifts of 12 sites. It misses those by nearly a fifth of their range, so the shift isn't given as a value."]}, "run_times": {"this_property": ["r²SCAN+rVV10 single point with electric field gradients (6 atoms, 288 k-points): 23 s on 4 vCPUs (Intel Xeon).", "r²SCAN+rVV10 single point (6 atoms, 288 k-points): 55 s on 4 vCPUs (Intel Xeon).", "Together these used 5.2 vCPU-minutes."]}}